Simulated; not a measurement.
{"formula": "Ag4HgSi2S7", "space_group": "Cc", "property": "large polarons", "method": {"name": "r²SCAN, by Fröhlich's model and Feynman's solution of it, from the band masses, the Born charges and the vibrations at Γ", "program": "dft", "known_error": "In our tests on six simple semiconductors and halides, the electrons' coupling lay within 20% of the value that follows from measurements in five (listed by Devreese, arXiv:cond-mat/0004497) and was half of it in CuCl (whose measured phonon we took from memory), and holes, edges of d or f bands and compounds of Pb, Bi or Po weren't tested."}, "notes": ["Spin–orbit coupling is left out. Where an edge is made of the levels of Hg, other than s levels, it can change that carrier's mass severalfold, and the other values change with the mass.", "Masses are in electron masses, at the polar phonons' energy from each band edge, and α is the Fröhlich coupling. The model leaves out short-range forces, which can trap a carrier whatever its α.", "Here k is in the reciprocal vectors of the cell that is given.", "The remaining notes are on the crystal's structure and ground state.", "r²SCAN puts Cu's and Ag's filled d levels too high, so such a compound's gap is typically 0.6 to 1.1 eV too narrow, and can close."], "caution": "Some of these results are doubtful; see the notes after them.", "values": {"electron_frohlich_coupling": null, "electron_polaron_binding_meV": null, "electron_polaron_mass_m_e": null, "hole_frohlich_coupling": null, "hole_polaron_binding_meV": null, "hole_polaron_mass_m_e": null, "mean_longitudinal_polar_phonon_meV": null}, "structure": {"cell": {"a": 17.298, "b": 6.697, "c": 10.551, "beta": 92.41}, "sites": [["Ag", "4a", 0, 0.0954, 0], ["Ag", "4a", 0.0646, 0.2739, 0.3649], ["Ag", "4a", 0.2174, 0.3046, 0.0668], ["Ag", "4a", 0.2758, 0.1708, 0.4532], ["Hg", "4a", 0.4316, 0.1592, 0.1908], ["Si", "4a", 0.1395, 0.1824, 0.7101], ["Si", "4a", 0.3482, 0.3282, 0.7813], ["S", "4a", 0.0545, 0.3259, 0.8217], ["S", "4a", 0.1091, 0.1144, 0.1686], ["S", "4a", 0.1616, 0.3414, 0.5456], ["S", "4a", 0.2436, 0.1739, 0.8443], ["S", "4a", 0.316, 0.3674, 0.2509], ["S", "4a", 0.3888, 0.1913, 0.6142], ["S", "4a", 0.4277, 0.2799, 0.9348]], "relaxed_in": "r²SCAN", "starting_structure": "a guess, made by putting other elements into another crystal's structure, and relaxing or resizing it with learned potentials"}, "ground_state": {"method": "r²SCAN", "program": "dft", "energy_above_hull_meV_per_atom": 3, "magnetic_order": "none"}, "notes_on_the_results": {"notes": ["A polar vibration is so soft that the coupling depends on small errors in the forces. The lowest polar one lies at 23 cm⁻¹, and its kinetic energy is 45% Hg, 43% Ag and 11% S. Adding (2.5 meV)² to the square of each vibration's energy changes the coupling by more than our limit of 8%.", "ε∞ is 6.44 and ε₀ is 12.7, and 1/ε∞ − 1/ε₀, as a mean over directions, is 0.0762. The longitudinal polar modes that screen most lie between 4 and 67 meV. One mean stands for them only roughly. Of all this, only ε∞ counts as a value.", "Electrons, at Γ: the conductivity mass is 0.26, and α uses ⟨√m⟩² = 0.26. Summed over the polar modes, α is 1.27, and with a mean phonon of 17 meV the length √(ħ/2mω) is 29.6 Å. The polaron is bound by 21.6 meV, and its mass is 0.32. None of these numbers for the electrons counts as a value, since they rest on that soft vibration.", "Holes, at a point near k = (0.08, 0.55, 0.02): the conductivity mass is 1.1, and α uses ⟨√m⟩² = 1.3. Summed over the polar modes, α is 2.68, and with a mean phonon of 18 meV the length √(ħ/2mω) is 12.8 Å. The polaron is bound by 48.9 meV, and its mass is 2.4. With the band's anisotropy, the coupling is taken to add to the polaron's mass as α = 3.50 would in a round band. By direction and band, the masses run from about 0.62 to 6.7 or more, so one mass stands for them only roughly. None of these numbers for the holes counts as a value, since they rest on that soft vibration.", "With so narrow a calculated gap, ε∞ and a light band's mass can be far off, and the polarons' values with them."]}, "run_times": {"this_property": ["r²SCAN DFPT Γ-point phonons, permittivity and Born charges with their ground state (28 atoms, 24 k-points, further k-points of its own for the field's response): 14 min on 16 vCPUs (Intel Xeon).", "r²SCAN DFPT Γ-point phonons with their ground state (28 atoms, 108 k-points): 24 min on 16 vCPUs (Intel Xeon).", "r²SCAN single point with band energies, 2 runs (28 atoms, 24 k-points): 1.8 min (bands at 105 k-points) and 3.1 min (bands at 393 k-points) on 16 vCPUs (Intel Xeon).", "Together these used 11 vCPU-hours."]}}